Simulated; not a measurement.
{"formula": "Bi3SnO7", "space_group": "C222_1", "property": "relaxed structure and formation energy", "method": {"name": "r²SCAN", "program": "dft", "known_error": "On oxides and halides in our tests, it missed measured formation enthalpies by 0.07 eV per atom and volumes by 1% on average. Its competing phases and elements may have used any of our builds. Put on one zero, their energies agreed within 0.13 meV per atom in nine of ten, but about one magnetic run in fifty ended in another state."}, "notes": ["The values with spin–orbit coupling rest on a further run, with no atom moved and the spins started along c. All the others leave it out. In our tests on four compounds of Pb, formation energies lay 0.12 eV per atom below measured enthalpies on average without the coupling, and 0.03 below with it.", "The hull is built from a list of measured and predicted phases of these elements, in the same method. Most of those were relaxed by a learned potential and then loosely by DFT, which in a few left the potential's cell as it was.", "Without spin–orbit coupling, which lowers free atoms of Tl, Pb, Bi and Po, the cohesive energy is too high.", "A label such as Bi1 counts that element's sites, in the structure's order.", "The formation energy is relative to rhombohedral Bi, grey Sn and O₂ molecules.", "Our list of phases has no other structure of this formula, so none was compared.", "Its gap is called direct or indirect in the zone of the magnetic cell, which is twice as large as the crystal's primitive cell and folds its bands.", "r²SCAN can choose the wrong magnetic order, or give one to a crystal that really has none."], "caution": "Some of these results are doubtful; see the notes after them.", "structure": {"cell": {"a": 7.804, "b": 10.764, "c": 7.667}, "sites": [["Bi", "4a", 0.0431, 0, 0], ["Bi", "8c", 0.2349, 0.2626, 0.7617], ["Sn", "4a", 0.5036, 0, 0], ["O", "4b", 0, 0.1378, 0.25], ["O", "4b", 0, 0.5693, 0.25], ["O", "4b", 0, 0.8548, 0.25], ["O", "8c", 0.1804, 0.3633, 0.0435], ["O", "8c", 0.2105, 0.3835, 0.4583]], "relaxed_in": "r²SCAN", "before_relaxation": {"source": "a calculated one from the Alexandria database", "space_group": "C222_1", "cell": {"a": 7.882, "b": 10.866, "c": 7.739}, "sites": [["Bi", "4a", 0.0398, 0, 0], ["Bi", "8c", 0.2342, 0.2643, 0.7602], ["Sn", "4a", 0.5035, 0, 0], ["O", "4b", 0, 0.1362, 0.25], ["O", "4b", 0, 0.5718, 0.25], ["O", "4b", 0, 0.856, 0.25], ["O", "8c", 0.185, 0.3652, 0.0399], ["O", "8c", 0.2096, 0.3816, 0.4633]]}}, "values": {"formation_energy_eV_per_atom": -1.348, "energy_above_hull_meV_per_atom": 67, "cohesive_energy_eV_per_atom": 4.07, "band_gap_eV": 0.25, "gap_is_direct": false, "least_direct_gap_eV": 0.33, "density_g_per_cm3": 8.85, "volume_Å3_per_atom": 14.64, "magnetic_order": "antiferromagnetic", "kind_of_order_is_decided_in_this_method": true, "net_moment_μB_per_formula_unit": 0.0, "formation_energy_with_spin_orbit_eV_per_atom": -1.21, "band_gap_with_spin_orbit_eV": 0.24, "dimensions_of_bonding": 3, "is_polar": false, "nearest_neighbours_Å": {"Sn–O": 2.04, "Bi–O": 2.22}, "neighbours": {"Bi1": "6 O (2 at 2.32, 2 at 2.45 and 2 at 2.50 Å)", "Bi2": "7 O at 2.22 to 2.67 Å", "Sn": "6 O (2 at 2.04, 2 at 2.06 and 2 at 2.11 Å) [SnO₆ octahedron, angles 76 to 97°]", "O1": "4 Bi (2 at 2.33 and 2 at 2.45 Å)", "O2": "2 Sn at 2.06 Å (138° apart) and 2 Bi at 2.58 Å", "O3": "4 Bi (2 at 2.23 and 2 at 2.50 Å)", "O4": "1 Sn at 2.04 Å and 2 Bi at 2.25 and 2.45 Å", "O5": "1 Sn at 2.11 Å and 3 Bi (1 at 2.22, 1 at 2.32 and 1 at 2.67 Å)"}, "shortest_distances_of_other_pairs_Å": {"Bi–Sn": 3.59, "Bi–Bi": 3.67, "Sn–Sn": 3.83}, "lowest_mixture_of_other_formulas": [{"formula": "Bi4O7", "space_group": "P-1", "share_of_atoms": 0.5, "formation_energy_eV_per_atom": -1.197, "structure_is_from": "the Materials Project"}, {"formula": "Bi2Sn2O7", "space_group": "Cc", "share_of_atoms": 0.5, "formation_energy_eV_per_atom": -1.634, "structure_is_from": "OQMD"}], "energy_above_that_mixture_meV_per_atom": 67}, "notes_on_the_results": {"notes": ["A learned potential took the relaxation's first steps, and DFT finished it. Its relaxation looked for no distortion of lower symmetry, except any that an order of spins or orbitals brings. A separate calculation of its harmonic phonons, in the same method, gave an imaginary mode. That may mean that the crystal would distort at 0 K, but in a metal or a magnet it can also be only an error of that calculation. These values are for the structure as given.", "Through its 6 O, Bi1 shares edges with 6 Bi and 1 Sn, and corners with 4 Bi (Bi–O–Bi 112 to 120°). Through its 7 O, Bi2 shares edges with 5 Bi and 2 Sn, and corners with 3 Bi and 2 Sn. Through its 6 O, Sn shares edges with 5 Bi, and corners with 4 Bi and 2 Sn (Sn–O–Sn 138°).", "The relaxed crystal is itself among the listed phases, one from Alexandria.", "Spin–orbit coupling changes the gap by at most a third, and on average narrows the direct gaps by under a third of the least one, so the bands are taken not to be inverted by it. Its band edges weren't searched for again with spin–orbit coupling, so its gap with that may be too wide.", "In r²SCAN, a gap as narrow as this crystal's is often half the real one, or less.", "By the formula's charges, its Bi has a partly filled s shell, so in the real crystal those ions may split into two valences, and have no moments. In our tests the lowest forms of BaBiO₃, SrBiO₃ and BiO₂ had two Bi sites and no moments."]}, "run_times": {"relaxation_and_ground_state": ["The learned potential PET-MAD, first guess at the structure, which DFT may not use (22 atoms): 16 s on 4 vCPUs (Intel Xeon).", "r²SCAN single point, 4 runs (22 atoms): from 17 s (60 k-points, light settings) to 32 s (60 k-points, spin-polarised, light settings) on 4 vCPUs (AMD EPYC), summing to 1.8 min.", "r²SCAN single point, 21 runs (spin-polarised): from 12 s (22 atoms, 60 k-points, light settings) to 1.7 min (44 atoms, 150 k-points) on 16 vCPUs, summing to 8.5 min.", "r²SCAN relaxation (22 atoms, 128 k-points, spin-polarised, 6 steps): 52 s on 16 vCPUs (AMD EPYC).", "r²SCAN single point with band energies, 3 runs (44 atoms, spin-polarised): from 38 s (24 k-points, bands at 15 k-points) to 2.5 min (150 k-points, bands at 74 k-points) on 16 vCPUs (AMD EPYC), summing to 4.7 min.", "r²SCAN+SOC single point with band energies (44 atoms, 24 k-points, bands at 15 k-points): 9.7 min on 16 vCPUs (AMD EPYC).", "Together these used 6.5 vCPU-hours."]}}